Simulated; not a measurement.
{"formula": "K2HfSe3", "space_group": "C2/m", "property": "refractive index and optical absorption", "method": {"name": "r²SCAN+rVV10 by independent particles, moved to HSE06's gap, without excitons, local fields, phonons or spin–orbit coupling", "program": "dft", "known_error": "In our tests on 54 crystals with direct gaps over 1.2 eV, it missed the refractive index measured below the gap by 3% on average, while Abbe numbers were about a quarter too high, and absorption near the edge was often only half the measured."}, "notes": ["The onsets share the error of HSE06's gap. In our tests on 150 semiconductors to which it gave 1 to 4 eV, HSE06 missed the measured gap by 0.3 eV on average, and was up to about 1 eV too narrow in ionic ones.", "Coordinates of k are in the reciprocal axes of the conventional cell.", "The remaining notes are on the crystal's structure and ground state.", "The gap in r²SCAN+rVV10 is typically 20 to 30% too narrow, by our tests.", "With spin–orbit coupling a gap in r²SCAN+rVV10 is usually too narrow, so it needn't be nearer the real one than the gap without."], "caution": "Some of these results are doubtful; see the notes after them.", "values": {"refractive_index_at_long_wavelengths": 2.38, "electronic_permittivity": 5.64, "refractive_index_at_589_nm": 2.59, "refractive_index_at_589_nm_by_polarisation": {"perpendicular to the ab plane": 2.47, "along b": 2.62, "along a": 2.66}, "birefringence_at_long_wavelengths": 0.113, "birefringence_at_589_nm": 0.184, "abbe_number": 7.4, "onset_of_direct_absorption_at_1_per_μm_eV": 3.09, "onset_above_band_gap_eV": 0.26, "onset_of_direct_absorption_at_10_per_μm_eV": 3.16, "direct_absorption_at_589_nm_per_μm": 0, "efficiency_of_an_ideal_solar_cell_0.5_μm_thick_by_direct_absorption_percent": 3.3}, "structure": {"cell": {"a": 7.161, "b": 12.413, "c": 7.892, "beta": 107.98}, "sites": [["K", "2a", 0, 0, 0], ["K", "2d", 0, 0.5, 0.5], ["K", "4g", 0, 0.3489, 0], ["Hf", "4h", 0, 0.1687, 0.5], ["Se", "4i", 0.1889, 0, 0.699], ["Se", "8j", 0.2402, 0.1901, 0.2952]], "relaxed_in": "r²SCAN+rVV10", "starting_structure": "a calculated one, made by putting other elements into a structure from the Materials Project or the Crystallography Open Database and relaxing it with the learned potential PET-OMat"}, "ground_state": {"method": "r²SCAN+rVV10", "program": "dft", "energy_above_hull_meV_per_atom": 0, "magnetic_order": "none"}, "notes_on_the_results": {"notes": ["Every transition is moved up by 0.52 eV, which makes the least direct gap 3.02 eV, as in HSE06. The band gap in HSE06 is 2.83 eV, and without phonons nothing is absorbed between the two.", "The transition across r²SCAN+rVV10's least direct gap, at a point near k = (0, 0.89, 0), is weak: its Kane energy 2|p|²/m is 0.06 eV, as a mean over polarisations. The first transition at that point whose mean Kane energy is 1 eV or more lies 0.18 eV higher.", "The polarisations' onsets lie close together: their spread, from where one reaches 1 per μm to where all do, is 0.02 eV.", "Up to 10 eV, the mean ε₂, smoothed by 0.1 eV, has peaks of 8.6 at 3.8 eV, 6.7 at 6.3 eV and 5.5 at 7.8 eV.", "Sunlight (AM1.5G) offers 2.9 mA/cm² above the band gap of 2.83 eV, of which a film 500 nm thick on a mirror, with no reflection at its front, absorbs 1.4 by direct transitions. With only the radiative loss of a perfect absorber with that gap, a film's efficiency would be 3.3%.", "Spin–orbit coupling, which is left out, narrows the least direct gap by 0.07 eV, and may move the onsets by as much."]}, "run_times": {"this_property": ["HSE06 single point with band energies (12 atoms, 30 k-points, bands at 7 k-points): 35 s on 16 vCPUs (AMD EPYC).", "r²SCAN+rVV10 single point with independent-particle optics (12 atoms, 60 k-points, 30-point k-mesh for the optics, 162 bands, k·p interpolation between the k-points): 2.0 min on 4 vCPUs (Intel Xeon).", "r²SCAN+rVV10 single point with independent-particle optics (12 atoms, 60 k-points, 1 k-point for the optics, 33 empty bands): 59 s on 4 vCPUs (Intel Xeon).", "Together these used 21 vCPU-minutes."]}}